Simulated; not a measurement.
{"formula": "AuSc4SeS2", "space_group": "P2/m", "property": "optical response and colour of a metal", "method": {"name": "r²SCAN", "program": "dft", "known_error": "In our tests on 21 metals, its reflectance near 633 nm missed the measured one by 4 percentage points in the median, but by 19 to 28 in copper, TiN and AuAl₂, and in an earlier test by 38 in VN."}, "notes": ["The spectrum is that of independent particles, without local fields or spin–orbit coupling. The free electrons' damping isn't calculated, but taken as 0.1 eV. The transitions between bands are smeared by 0.1 eV, and their lifetimes, which would smooth peaks and dips, are left out.", "A reflectance is a flat surface's at normal incidence, and the colour is that of its mirror reflection in daylight. They and ε are means over polarisations. The film is free-standing and has that mean ε, and the sunlight is AM1.5G. The sphere is far smaller than the wavelength, and a value for a range is a mean over photon energy.", "The lowest plasmon is taken as the first energy at which ε₁ rises through zero with an ε₂ under 2, or under 5 if that zero is sharp. The strongest peak of energy loss can lie far higher. Over 8 eV ε₁ often grazes zero, so the plasmon can be many eV wide, and another zero could have counted. Its energy hasn't been tested against measurement."], "values": {"unscreened_plasma_energy_of_free_electrons_eV": 3.28, "least_unscreened_plasma_energy_over_polarisations_eV": 2.74, "polarisation_of_plasmon_and_onset": "in the direction in which the crystal conducts best", "lowest_plasmon_eV": 17.22, "interband_onset_eV": null, "reflectance_percent": {"450 nm": 43, "550 nm": 49, "633 nm": 53, "650 nm": 52}, "permittivity_at_633_nm": {"ε1": -3.5, "ε2": 14}, "interband_ε2": {"0.5 eV": 41, "0.75 eV": 31, "1 eV": 29, "1.25 eV": 20, "1.5 eV": 16, "2 eV": 13, "3 eV": 3.4, "5 eV": 7.5}, "plasmonic_quality_−ε1/ε2_at_633_nm": 0.25, "colour_CIELAB": {"L*": 76, "a*": 0, "b*": 9, "C*": 9}, "sunlight_absorbed_by_an_opaque_piece_percent": 47, "daylight_through_a_10_nm_film_percent": 41, "width_of_hyperbolic_range_eV": 0.0, "absorption_of_a_small_sphere_in_water_um2_per_um3": {"400 to 700 nm": 33, "700 to 1350 nm": 8.0}, "mean_interband_ε2_from_800_to_2500_nm": 26}, "structure": {"cell": {"a": 6.544, "b": 3.705, "c": 6.704, "beta": 108.24}, "sites": [["Au", "1a", 0, 0, 0], ["Sc", "2m", 0.242, 0, 0.7331], ["Sc", "2n", 0.2546, 0.5, 0.2661], ["Se", "1e", 0.5, 0.5, 0], ["S", "1f", 0, 0.5, 0.5], ["S", "1g", 0.5, 0, 0.5]], "relaxed_in": "r²SCAN", "starting_structure": "a calculated one from the Alexandria database"}, "ground_state": {"method": "r²SCAN", "program": "dft", "energy_above_hull_meV_per_atom": 83, "magnetic_order": "none"}, "notes_on_the_results": {"notes": ["The free electrons' plasma energy is 3.28 eV (3.7 at 37° from a, 3.4 along b and 2.7 at 19° from c). The plasmon is given for light polarised in the direction in which the crystal conducts best. That polarisation's ε₁ first rises through zero at 3.04 eV, but with an ε₂ of 3.3 that is too damped to count as a plasmon. With such a loss a zero counts only if its width is under a fifth of its energy, and this one's width is 0.63 eV. The lowest zero that is sharp, or has little loss, is the plasmon at 17.22 eV.", "Up to 8 eV, the mean ε₂ of the transitions between bands has a local peak of 8.9 at 5.2 eV. For light polarised in the direction in which the crystal conducts best, the ε₂ of the transitions between bands is already over 1 at 0.3 eV, the lowest energy that is looked at, so no onset is given. A clear window, in which it stays under 1 just above the plasmon, is looked for only where the plasmon lies under 5 eV.", "At 633 nm, depending on the polarisation, the reflectance runs from 47 to 57%, a contrast of 9 points by the unrounded values.", "Between 0.5 and 5 eV, a small sphere of it in water absorbs with its most prominent peak at 2.88 eV, where its cross-section for each volume is 57 μm² per μm³ and ε is −1.3 + 3.8i for the polarisation that absorbs most. The sphere's plasmon needs ε₁ near −3.5 and a small ε₂.", "From 0.49 eV to 1.02 eV, ε₁ is negative for one polarisation and positive for another, and that is the widest of several such stretches. But to count as hyperbolic it has to be larger in size than ε₂ in both, and no such range is 0.05 eV wide. Within that stretch it comes nearest at 0.68 eV, where ε is −25 + 27i at 45° from a and 16 + 33i at 26° from c."]}, "run_times": {"this_property": ["r²SCAN single point with independent-particle optics (8 atoms, 384 k-points, 192-point k-mesh for the optics, 112 bands, k·p interpolation between the k-points): 1.8 min on 4 vCPUs (Intel Xeon)."]}}